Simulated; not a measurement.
{"formula": "KGdFeO3", "space_group": "Cmcm", "property": "Mössbauer parameters", "of": {"nucleus": "155Gd"}, "method": {"name": "r²SCAN", "program": "dft", "known_error": "In our tests its isomer shifts missed 17 measured ones by 0.02 mm/s on average, of a range of 0.7."}, "notes": ["The parameters are for atoms at rest. Velocities are for the γ ray of 86.5 keV. They are calculated without the U, on the structure and in the magnetic order that r²SCAN+U gave. The coupling is eQVzz, for the ground level's tabulated quadrupole moment Q of +1270 mb (Stone, IAEA, INDC(NDS)-0833, 2021).", "The isomer shift is against a source in SmPd₃, from the density at the nucleus by a straight line that is fitted to the measured shifts of 17 sites. Thirteen of those sites are in closely related silicides, and none is in an oxide. In our tests on three metals, Vzz was 0.4 to 1.6 times the measured one.", "Spin–orbit coupling is left out, which can move the gradients at and beside Gd. In our tests it moved some heavy elements' by next to nothing, and Bi's in Bi₂Se₃ by over half.", "The gradients are those of the magnetic state, whose order, uneven filling of the orbitals or slight distortion can give a site a gradient or an asymmetry that the structure's symmetry forbids.", "The remaining notes are on the crystal's structure and ground state.", "In our tests on oxides, the gap in r²SCAN with a U missed measured ones by 0.5 eV on average, and was about as often too wide as too narrow.", "r²SCAN+U can choose the wrong magnetic order, or give one to a crystal that really has none."], "caution": "The crystal's structure or ground state is in some doubt; see the notes after the results.", "structure": {"cell": {"a": 3.612, "b": 12.443, "c": 9.215}, "sites": [["K", "4c", 0, 0.3032, 0.25], ["Gd", "4a", 0, 0, 0], ["Fe", "4c", 0, 0.5798, 0.25], ["O", "4c", 0, 0.9798, 0.25], ["O", "8f", 0, 0.3881, 0.5496]], "relaxed_in": "r²SCAN+U (U = 2.5 eV on Fe)", "starting_structure": "a calculated one from the Open Quantum Materials Database"}, "values": {"sites": {"Gd": {"isomer_shift_mm_per_s": 0.5, "quadrupole_coupling_mm_per_s": 9.88, "Vzz_1e21_V_per_m2": 22.5, "asymmetry": 0.22, "Vzz_axis": "at 65° to its shortest bond (to O)"}}}, "ground_state": {"method": "r²SCAN+U", "program": "dft", "energy_above_hull_meV_per_atom": 166, "magnetic_order": "ferrimagnetic", "kind_of_order_is_decided_in_this_method": false}, "notes_on_the_results": {"notes": ["No hyperfine field is given, since in our tests at Eu and Gd its contact part was 3 to 8 times the whole measured field.", "The remaining notes are on the crystal's structure and ground state.", "The lowest calculated mixture of competing phases rests on the fitted energy of Fe, with which that metal's compounds are usually off by 0.1 eV for each of its atoms, and seldom by over 0.3. Alloys and other metal-rich compounds of Fe are left out in r²SCAN+U, and one of them might lower the mixture.", "The magnetic order is undecided, since the lowest states are too close to rank with confidence.", "The gap depends on the order: in r²SCAN+U and on the same k-points, another state, with opposed spins and no net moment, has a gap that is 0.22 eV wider.", "The electrons with a U may settle in several states, and this is the lowest that a search found in this cell."]}, "run_times": {"this_property": ["r²SCAN single point, 2 runs (12 atoms, spin-polarised): 58 s (81 k-points) and 2.4 min (180 k-points) on 4 vCPUs (Intel Xeon).", "r²SCAN single point with electric field gradients (12 atoms, 180 k-points, spin-polarised): 2.1 min on 4 vCPUs (Intel Xeon).", "Together these used 22 vCPU-minutes."]}}